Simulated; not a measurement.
{"material": "amorphous SiO₂/largely crystalline HfO₂ with an oxide layer of Ta, at 10.9×10¹⁴ cations/cm²", "family": "thinner and thicker dipole layers between amorphous silica and largely crystalline hafnia", "design": {"dopant": "Ta", "codopant": null, "share": 50, "cations": 12}, "added_cations_1e14_per_cm2": {"Ta": 10.88}, "method": "Learned potentials made this structure. NEP89 quenched the two films, and PET-MAD relaxed them, and then, with every mass set to 25 u, melted the middle of the stack at 5000 K, held it at 3200 K for 4.5 ps, cooled it to 1400 K in 9 ps and then to 100 K, and relaxed it. r²SCAN at 500 eV (PAW, Γ point, dipole correction) then relaxed it for up to 12 steps, towards 0.12 eV/Å. Atoms tagged 0 stayed where the potentials put them, and those tagged 2 moved as one body. The undoped stacks' and crystalline oxides' values were calculated beforehand in the DFT code, with the same PAW files. A threshold shift is the vacuum step of a blank, which is the same stack with a layer of HfO₂, less this stack's. The blank's layer has as many cations as this one. What HSE06 adds to the blank is taken from a blank with eight. No cell was tested for whether bonds still join the silica to the hafnia.", "check_against_measurements": "At this dose the method failed its check. With La, Al and Y, mean shifts from the blank were 0.37 V off, where predicting no shift gives 0.29, though the three came out in the measured order. From the stack with no layer, which wasn't the check's zero, they were 0.20 V off. The measured values were interpolated or scaled from other doses, and the other elements and quantities are unchecked at this one. Measured with Ta alone, in other stacks: about +0.1 V from a cap of unknown dose (Sato et al., VLSI Symposium 2008).", "limits": "There is no silicon channel, gate metal or fixed charge, and the layer was put at the interface by hand. The potentials have no explicit long-range electrostatics. PET-MAD's energies favour large dipoles more than r²SCAN's do, so it probably exaggerates differences between layers. The slab's free faces can set its gap. The melt's height is fixed by an assumed volume for each oxide, which the added thickness mostly repeats.", "note": "This is one small glass. Its step scatters from glass to glass by 0.6 to 1.2 V, depending on the layer, so only the mean of many is a prediction. A state's shares are as the DFT code divides it among the atoms, and another division would give other shares.", "zero_of_the_shifts": "The blank only adds HfO₂ to HfO₂, which should shift nothing, yet its vacuum step lies 0.41 ± 0.05 V from that of the stack with no layer, for an unknown cause. So the zero of these shifts is unsure by about that much, and those from the blank were mostly more negative than the measured ones. This layer's mean shift is negative from the blank and positive from the stack with no layer, so the calculation doesn't show which way it moves a threshold.", "threshold_shift_of_all_cells_V": {"mean": -0.365, "standard_error": 0.061, "cells": 128, "mean_from_the_stack_with_no_layer": 0.045}, "r2SCAN": {"vacuum_step_hafnia_less_silica_eV": -1.901, "slab_gap_eV": 3.866, "highest_filled_state_shares": {"Si": 0.03, "O": 0.96, "Hf": 0.0, "Ta": 0.02}, "lowest_empty_state_shares": {"Si": 0.0, "O": 0.34, "Hf": 0.09, "Ta": 0.58}, "threshold_shift_V": -0.326, "largest_force_left_eV_per_angstrom": 0.093, "dopants": {"Ta": {"effective_coordination_number": 4.94, "oxygen_bond_angstrom": 1.926, "share_of_its_oxygens_on_Si": 0.21, "share_of_its_oxygens_on_Hf": 0.51}}, "Si_O_Si_bridges": 43, "oxygens_on_one_Si": 10, "O_O_bonds": 0}, "structure_from_the_learned_potentials": {"cell_angstrom": [10.5, 10.5, 32.0], "elements": "Si O O O O O O Si O Si O O Si O Si Si O O O O O O O Si O Si Si Si O Si O O Si O Si O O O Si Si O O O O O O Si Si O O O O O O Si Si O O O O O Si Si O O O O Si O Si O Si O Hf Hf O Hf Hf Hf O O Hf Hf O O Hf Hf O Hf O O O O O O O Hf O Hf Hf O O O Hf O O O O O O Hf O O Hf O O O Hf O O O Hf O O O Hf O Hf O O O O O O O Hf Hf O Hf Hf O O O O O O Ta Ta Ta O Ta Ta O O O O Ta O O Ta O O O O O Ta O O O O O O Ta Ta Ta O O O O O O Ta O O O O", "tags": "000101010101000101100110101010011100000101101001111000110010110010111110122221212221221211212122211112212211221111111222222112211121212112212111111111111111111111111111111111111111111111", "positions_angstrom": [[4.192, 7.309, 6.61], [10.113, 2.678, 7.286], [5.676, 0.878, 5.488], [3.871, 5.663, 12.398], [7.445, 2.252, 6.994], [7.442, 0.634, 13.965], [2.158, 2.069, 6.765], [4.614, 9.195, 11.852], [2.629, 6.923, 6.382], [1.308, 3.217, 13.263], [1.363, 6.406, 8.711], [4.722, 5.929, 9.985], [7.486, 5.762, 8.944], [6.693, 7.176, 8.831], [5.198, 10.013, 6.307], [8.282, 0.335, 10.172], [8.448, 8.192, 6.744], [7.758, 5.484, 10.487], [0.042, 9.036, 13.204], [10.499, 6.681, 6.343], [5.989, 3.708, 5.62], [3.483, 3.735, 10.639], [2.456, 8.569, 9.862], [3.377, 1.341, 7.56], [1.108, 1.748, 13.938], [1.363, 6.176, 7.083], [9.314, 5.042, 13.923], [5.959, 2.256, 6.37], [5.573, 2.186, 13.148], [1.162, 3.162, 7.446], [6.44, 9.789, 7.328], [6.416, 6.445, 12.763], [1.489, 7.19, 10.11], [9.247, 10.245, 11.324], [8.837, 1.728, 7.591], [5.156, 6.067, 6.251], [8.263, 9.516, 9.147], [6.666, 4.734, 7.99], [5.213, 7.354, 9.448], [9.848, 8.104, 14.344], [4.788, 8.552, 5.704], [2.846, 3.586, 13.658], [5.895, 4.188, 11.59], [4.737, 2.256, 7.47], [5.685, 9.977, 12.867], [1.644, 3.34, 9.002], [6.424, 5.077, 6.396], [0.084, 9.39, 11.605], [7.05, 0.912, 11.139], [1.709, 5.703, 10.863], [9.719, 6.608, 13.765], [8.926, 6.031, 8.261], [8.643, 1.626, 9.198], [3.774, 10.405, 6.976], [6.501, 0.935, 12.674], [7.105, 5.219, 11.948], [4.245, 7.67, 8.208], [7.83, 5.786, 5.896], [5.349, 8.478, 10.594], [1.404, 4.589, 6.76], [3.801, 10.424, 11.183], [2.564, 10.253, 10.154], [8.938, 6.659, 6.75], [8.978, 0.225, 6.978], [0.191, 4.203, 13.915], [2.813, 1.052, 9.058], [0.227, 7.94, 10.837], [1.903, 4.07, 10.463], [1.109, 3.274, 11.642], [4.487, 4.857, 11.166], [3.843, 8.175, 12.777], [8.029, 9.513, 7.536], [1.116, 9.264, 18.157], [9.692, 1.378, 26.085], [4.444, 9.212, 24.984], [0.946, 7.773, 26.509], [6.193, 1.377, 26.086], [0.963, 2.73, 20.669], [9.692, 6.628, 26.084], [4.13, 1.493, 22.353], [2.694, 8.095, 24.692], [7.942, 9.215, 24.988], [2.694, 6.625, 26.081], [6.299, 3.964, 20.891], [0.94, 5.332, 26.451], [0.943, 3.961, 24.983], [9.564, 5.155, 22.356], [7.938, 5.334, 26.458], [2.546, 0.216, 22.2], [2.656, 9.189, 20.687], [7.944, 2.527, 26.511], [7.621, 8.095, 18.853], [6.194, 2.847, 24.696], [1.058, 9.34, 22.848], [7.944, 7.776, 26.512], [4.442, 7.773, 26.51], [7.942, 3.964, 24.986], [4.411, 9.434, 22.774], [7.327, 6.154, 19.291], [6.283, 0.056, 22.299], [10.121, 9.507, 20.768], [2.693, 2.845, 24.691], [4.441, 2.524, 26.51], [4.396, 7.982, 21.241], [7.938, 0.085, 26.46], [9.681, 0.126, 24.5], [4.559, 6.673, 22.726], [3.432, 8.638, 17.479], [0.946, 2.523, 26.509], [2.689, 0.121, 24.499], [2.809, 5.277, 22.398], [7.839, 4.301, 22.985], [0.086, 6.911, 22.307], [6.623, 9.862, 18.715], [4.589, 2.957, 19.124], [2.333, 1.106, 20.172], [0.827, 1.384, 22.277], [0.944, 9.211, 24.983], [9.692, 8.099, 24.696], [6.188, 0.124, 24.5], [0.94, 0.082, 26.453], [4.443, 3.962, 24.983], [2.69, 5.37, 24.498], [0.074, 4.173, 16.885], [0.079, 8.146, 15.801], [6.193, 6.625, 26.085], [6.187, 5.374, 24.498], [6.269, 5.506, 22.282], [8.238, 4.172, 18.997], [1.239, 6.655, 17.318], [4.444, 0.082, 26.455], [7.928, 9.459, 22.895], [6.194, 8.098, 24.696], [4.608, 4.151, 22.732], [9.681, 5.374, 24.499], [7.888, 2.6, 20.378], [9.669, 0.039, 22.396], [9.693, 2.849, 24.696], [2.693, 1.376, 26.083], [9.861, 8.05, 17.909], [4.443, 5.331, 26.454], [6.045, 9.266, 20.79], [9.63, 3.524, 21.167], [1.002, 4.361, 22.785], [8.422, 4.848, 15.265], [1.212, 10.432, 11.041], [8.783, 4.39, 17.07], [4.648, 2.858, 21.091], [2.778, 10.249, 18.705], [5.636, 6.551, 20.438], [1.91, 0.928, 15.489], [9.395, 1.154, 17.738], [10.5, 7.196, 19.622], [2.633, 0.974, 17.34], [4.966, 4.96, 14.675], [6.051, 1.527, 20.881], [6.753, 9.533, 14.889], [2.063, 9.635, 15.17], [6.443, 9.985, 16.632], [1.795, 4.863, 17.697], [5.64, 8.056, 14.783], [5.361, 2.955, 16.207], [1.184, 4.173, 19.269], [3.128, 6.947, 15.124], [2.533, 6.796, 21.142], [4.708, 4.07, 17.634], [10.14, 1.781, 19.345], [8.935, 9.839, 17.596], [2.841, 3.653, 21.104], [2.917, 3.771, 16.605], [7.653, 1.065, 19.014], [3.638, 1.426, 14.935], [0.824, 8.025, 21.053], [4.515, 3.061, 14.479], [2.198, 8.035, 16.283], [8.333, 4.544, 12.743], [6.207, 5.188, 17.814], [8.826, 6.272, 17.632], [0.24, 1.194, 16.459], [4.654, 10.259, 18.905], [8.358, 8.636, 14.739], [4.669, 6.643, 13.812], [8.369, 2.488, 16.906], [3.517, 5.448, 18.328], [8.22, 1.317, 21.951], [8.046, 6.096, 21.253]]}, "structure_after_r2SCAN": {"cell_angstrom": [10.5, 10.5, 32.0], "elements": "Si O O O O O O Si O Si O O Si O Si Si O O O O O O O Si O Si Si Si O Si O O Si O Si O O O Si Si O O O O O O Si Si O O O O O O Si Si O O O O O Si Si O O O O Si O Si O Si O Hf Hf O Hf Hf Hf O O Hf Hf O O Hf Hf O Hf O O O O O O O Hf O Hf Hf O O O Hf O O O O O O Hf O O Hf O O O Hf O O O Hf O O O Hf O Hf O O O O O O O Hf Hf O Hf Hf O O O O O O Ta Ta Ta O Ta Ta O O O O Ta O O Ta O O O O O Ta O O O O O O Ta Ta Ta O O O O O O Ta O O O O", "tags": "000101010101000101100110101010011100000101101001111000110010110010111110122221212221221211212122211112212211221111111222222112211121212112212111111111111111111111111111111111111111111111", "positions_angstrom": [[4.192, 7.309, 6.61], [10.113, 2.678, 7.286], [5.676, 0.878, 5.488], [4.045, 5.44, 12.427], [7.445, 2.252, 6.994], [7.64, 0.479, 13.875], [2.158, 2.069, 6.765], [4.678, 9.154, 11.851], [2.629, 6.923, 6.382], [1.532, 2.998, 13.204], [1.363, 6.406, 8.711], [4.766, 5.937, 10.018], [7.486, 5.762, 8.944], [6.693, 7.176, 8.831], [5.198, 10.013, 6.307], [8.328, 0.313, 10.165], [8.448, 8.192, 6.744], [7.881, 5.469, 10.454], [0.195, 8.914, 13.155], [10.499, 6.681, 6.343], [5.989, 3.708, 5.62], [3.606, 3.688, 10.507], [2.521, 8.535, 9.892], [3.377, 1.341, 7.56], [1.418, 1.484, 13.811], [1.363, 6.176, 7.083], [9.531, 4.832, 13.814], [5.959, 2.256, 6.37], [5.804, 2.169, 13.13], [1.162, 3.162, 7.446], [6.44, 9.789, 7.328], [6.599, 6.292, 12.728], [1.553, 7.154, 10.111], [9.285, 10.182, 11.316], [8.837, 1.728, 7.591], [5.156, 6.067, 6.251], [8.263, 9.516, 9.147], [6.666, 4.734, 7.99], [5.213, 7.354, 9.448], [10.084, 7.89, 14.266], [4.788, 8.552, 5.704], [3.037, 3.413, 13.65], [6.051, 4.083, 11.439], [4.737, 2.256, 7.47], [5.76, 9.93, 12.85], [1.644, 3.34, 9.002], [6.424, 5.077, 6.396], [0.13, 9.331, 11.57], [7.102, 0.861, 11.117], [1.836, 5.664, 10.85], [9.959, 6.396, 13.668], [8.926, 6.031, 8.261], [8.643, 1.626, 9.198], [3.774, 10.405, 6.976], [6.623, 0.855, 12.665], [7.262, 5.077, 11.885], [4.245, 7.67, 8.208], [7.83, 5.786, 5.896], [5.394, 8.516, 10.547], [1.404, 4.589, 6.76], [3.794, 10.376, 11.249], [2.6, 10.233, 10.159], [8.938, 6.659, 6.75], [8.978, 0.225, 6.978], [0.366, 3.939, 13.822], [2.813, 1.052, 9.058], [0.264, 7.889, 10.792], [2.018, 4.032, 10.435], [1.323, 3.141, 11.6], [4.622, 4.757, 11.103], [4.029, 8.008, 12.73], [8.029, 9.513, 7.536], [1.591, 8.879, 17.975], [10.277, 0.868, 25.874], [5.029, 8.701, 24.773], [1.53, 7.262, 26.297], [6.778, 0.866, 25.874], [1.55, 2.312, 20.484], [10.277, 6.117, 25.873], [4.624, 1.075, 22.177], [3.279, 7.584, 24.48], [8.527, 8.704, 24.776], [3.278, 6.114, 25.87], [6.817, 3.566, 20.692], [1.525, 4.821, 26.239], [1.528, 3.45, 24.771], [10.154, 4.692, 22.17], [8.523, 4.824, 26.246], [3.115, -0.233, 21.994], [3.212, 8.756, 20.472], [8.529, 2.016, 26.3], [8.204, 7.703, 18.722], [6.778, 2.336, 24.484], [1.632, 8.85, 22.636], [8.529, 7.265, 26.3], [5.027, 7.262, 26.299], [8.526, 3.454, 24.774], [5.003, 8.97, 22.572], [7.924, 5.744, 19.161], [6.9, -0.404, 22.111], [10.691, 9.029, 20.558], [3.278, 2.334, 24.479], [5.026, 2.013, 26.298], [4.968, 7.542, 21.048], [8.523, -0.425, 26.248], [10.266, -0.385, 24.289], [5.11, 6.214, 22.539], [3.885, 8.277, 17.293], [1.53, 2.013, 26.298], [3.274, -0.39, 24.288], [3.354, 4.854, 22.19], [8.413, 3.786, 22.759], [0.834, 6.366, 22.145], [7.203, 9.501, 18.568], [5.139, 2.566, 18.947], [2.946, 0.715, 20.005], [1.393, 0.908, 22.063], [1.528, 8.7, 24.772], [10.277, 7.589, 24.485], [6.773, -0.386, 24.288], [1.525, -0.428, 26.241], [5.028, 3.452, 24.771], [3.275, 4.86, 24.287], [0.574, 3.809, 16.621], [0.376, 7.868, 15.698], [6.778, 6.114, 25.873], [6.772, 4.863, 24.287], [6.834, 5.055, 22.108], [8.788, 3.763, 18.85], [1.63, 6.304, 17.181], [5.028, -0.429, 26.244], [8.521, 8.968, 22.685], [6.779, 7.587, 24.485], [5.155, 3.694, 22.542], [10.266, 4.864, 24.288], [8.425, 2.233, 20.275], [10.256, -0.434, 22.176], [10.278, 2.338, 24.485], [3.278, 0.865, 25.871], [10.302, 7.674, 17.837], [5.028, 4.82, 26.243], [6.619, 8.874, 20.581], [10.214, 3.09, 20.975], [1.585, 3.826, 22.58], [8.719, 4.595, 15.203], [1.222, 10.402, 10.996], [9.285, 3.999, 16.902], [5.178, 2.423, 20.91], [3.332, 9.868, 18.495], [6.243, 6.156, 20.296], [2.322, 0.606, 15.28], [9.888, 0.779, 17.616], [11.041, 6.73, 19.494], [3.101, 0.595, 17.155], [5.266, 4.824, 14.703], [6.617, 1.131, 20.787], [7.009, 9.36, 14.785], [2.447, 9.307, 14.964], [6.876, 9.758, 16.555], [2.264, 4.519, 17.472], [5.832, 7.932, 14.712], [5.826, 2.674, 16.074], [1.707, 3.735, 19.019], [3.338, 6.626, 15.018], [3.159, 6.359, 20.894], [5.232, 3.757, 17.514], [10.742, 1.341, 19.183], [9.361, 9.483, 17.503], [3.403, 3.294, 20.868], [3.429, 3.443, 16.369], [8.174, 0.745, 18.894], [4.019, 1.171, 14.778], [1.441, 7.561, 20.869], [4.722, 2.969, 14.492], [2.507, 7.778, 16.185], [8.492, 4.38, 12.662], [6.732, 4.845, 17.732], [9.367, 5.865, 17.538], [0.709, 0.81, 16.327], [5.196, 9.866, 18.729], [8.588, 8.412, 14.641], [4.884, 6.49, 13.757], [8.878, 2.116, 16.75], [3.98, 5.101, 18.139], [8.803, 0.838, 21.761], [8.636, 5.664, 21.128]]}, "run_times": ["melt and quench of 2 cells with the learned potential PET-MAD, 64 runs (186 atoms): 2,757 to 5,511 s each on 4 vCPUs (AMD EPYC, Intel Xeon).", "r²SCAN relaxation, 128 runs (186 atoms): 140 to 1,916 s each on 16 vCPUs (AMD EPYC, Intel Xeon).", "HSE06 single point, 4 runs (186 atoms): 699 to 1,373 s each on 16 vCPUs (AMD EPYC, Intel Xeon)."]}